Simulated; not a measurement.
{"formula": "Lu5Rh3", "space_group": "P6_3/mcm", "property": "a calculation that gave no result", "of": {"calculation": "magnetocrystalline anisotropy", "settings": {"functional": "r2SCAN", "self-consistent": false}}, "method": {"name": "magnetocrystalline anisotropy, for the crystal as relaxed in r²SCAN", "program": "dft"}, "notes": ["The remaining notes are on the crystal's structure and ground state.", "A real form can lie above another if it is made at high pressure or temperature. DFT can also misrank two forms, as r²SCAN puts rutile above anatase, and hcp Co above bcc."], "caution": "The crystal's structure or ground state is in some doubt; see the notes after the results.", "structure": {"cell": {"a": 8.081, "c": 6.078}, "sites": [["Lu", "4d", "1/3", "2/3", 0], ["Lu", "6g", 0.2518, 0, 0.25], ["Rh", "6g", 0.6018, 0, 0.25]], "relaxed_in": "r²SCAN", "starting_structure": "a calculated one from the Materials Project"}, "ground_state": {"method": "r²SCAN", "program": "dft", "energy_above_hull_meV_per_atom": 26, "magnetic_order": "ferromagnetic", "kind_of_order_is_decided_in_this_method": false}, "notes_on_the_results": {"notes": ["The anisotropy is not settled, since the spins' response to spin–orbit coupling could not be solved.", "The remaining notes are on the crystal's structure and ground state.", "The crystal lies 26 meV per atom above another structure of this formula, one built by analogy in space group P4/ncc.", "The magnetic order is undecided, since the lowest states are too close to rank with confidence. DFT often gives a metal weak moments that the real one lacks, so this one's may not be real."]}, "run_times": {"this_calculation": ["r²SCAN single point with force-theorem magnetic anisotropy, stopped by an error (16 atoms, 150 k-points, spin-polarised): 94 s on 16 vCPUs (AMD EPYC)."]}}